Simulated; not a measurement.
{"title": "Na dissolved in AuAl₂", "series": ["Guests in AuAl₂, on the Al site", "Guests in AuAl₂, on the Au site", "Na in intermetallic compounds, on a host atom's site"], "method": "Plane-wave PAW DFT in our DFT code, in a neutral periodic cell of the ideal crystal, of fixed size, at 0 K, with no zero-point energy or spin–orbit coupling. The learned potential PET-MAD-S 1.6 proposed starting structures, and gives none of the values. r²SCAN relaxed them with quicker settings: a 2×2×2 k-mesh, a smearing of 0.2 eV, coarser grids, larger cores for a host's late metals, and plane waves that fade out around 390 eV. r²SCAN's energies are single points at those structures, on a 6×6×6 mesh (interpolated from a coarser one) with that cutoff at 450 eV and a search for lower electronic and magnetic states, and are extrapolated from a smearing of 0.1 eV to none. PBEsol, RPBE and optB86b-vdW gave single points on the coarse mesh, with spin only where r²SCAN has moments and with those structures stretched to each one's own lattice, and take r²SCAN's correction for the mesh.", "definitions": "A solution energy is that of putting one guest atom in the crystal, and is positive where that costs energy. The guest comes from body-centred cubic Na. A removed host atom goes to a reservoir at either of two limits. Each is where the host meets that pure element (face-centred cubic Au; face-centred cubic Al) or, if that comes first, where the other element's vacancies cost nothing. Each method has its own limits, which are named as in r²SCAN. These are outer bounds, which ignore antisites, the host's other compounds and any that the guest would form. A relaxation volume is by how much the defect would swell a free crystal, from the cell's pressure. The strain energy is roughly what that swelling would take off the solution energy, and hasn't been taken off. A route's highest saddle includes the making of any vacancy, and so is its activation energy in equilibrium, along its easiest direction. Routes and sites that aren't listed aren't compared, and may be lower.", "known_errors": "These solution energies haven't been checked against measurements. In compounds, activation energies were on average 51% off the measured ones, and 9 of 10 were too high. That misses our mark for the values. In tests, a final mesh 1.6 times as dense moved 9 solution energies by 0.03 eV on average (0.9% of their size, and 0.06 eV at most). Cells of twice the size moved 15 solution energies by 0.05 eV on average (1.4% of their size, and 0.19 eV at most). VASP in our DFT code's place moved 9 solution energies by 0.01 eV on average (0.3% of their size, and 0.03 eV at most).", "host": {"name": "AuAl₂", "structure": "fluorite", "space_group": "Fm-3m (225)", "r²SCAN lattice constants, Å": [6.012, 6.012, 6.012], "r²SCAN bulk modulus, GPa": 118, "supercell": "96 sites, at least 12.02 Å from their images", "formation energy, eV per atom": {"r²SCAN": -0.48, "PBEsol": -0.45, "RPBE": -0.42, "optB86b-vdW": -0.44}, "r²SCAN mean Bader charges, e": {"Au": -3.81, "Al": 1.9}, "r²SCAN chemical potentials, in eV from the pure elements'": {"Au-rich": {"Au": 0.0, "Al": -0.73}, "Al-rich": {"Au": -1.45, "Al": 0.0}}}, "sites": {"on the Au site": {"solution energy, eV": {"against pure Au": {"r²SCAN": 4.5, "PBEsol": 4.37, "RPBE": 4.25, "optB86b-vdW": 4.23}, "Au-rich": {"r²SCAN": 4.5, "PBEsol": 4.37, "RPBE": 4.25, "optB86b-vdW": 4.23}, "Al-rich": {"r²SCAN": 3.05, "PBEsol": 3.01, "RPBE": 3.0, "optB86b-vdW": 2.91}}, "agreement": "r²SCAN, PBEsol, RPBE and optB86b-vdW put its value against pure Au from 4.23 to 4.50 eV, a spread of 6% of r²SCAN's value.", "in r²SCAN": {"guest's nearest atoms' distances, Å": {"Al": [2.82, 2.82, 2.82, 2.83, 2.83, 2.83, 2.83, 2.83]}, "guest's Bader charge, e": 0.65, "guest's Bader volume, Å³": 8.4, "guest's moment, μB": 0.0, "relaxation volume, Å³": 14.1, "those distances in the perfect crystal, Å": {"Al": [2.6, 2.6, 2.6, 2.6, 2.6, 2.6, 2.6, 2.6]}, "guest's distance from the site, Å": 0.02, "largest move of a host atom, Å": 0.24, "strain energy of the fixed cell, eV": 0.04, "atoms around the guest (x y z from it, Å)": "Al 1.63 -1.63 -1.63; Al -1.65 -1.62 -1.62; Al 1.62 1.65 -1.62; Al 1.62 -1.62 1.65; Al 1.62 1.64 1.64; Al -1.64 -1.62 1.64; Al -1.64 1.64 -1.61; Al -1.63 1.64 1.64"}}, "on the Al site": {"solution energy, eV": {"against pure Al": {"r²SCAN": 1.28, "PBEsol": 1.33, "RPBE": 1.13, "optB86b-vdW": 1.14}, "Au-rich": {"r²SCAN": 0.55, "PBEsol": 0.65, "RPBE": 0.5, "optB86b-vdW": 0.48}, "Al-rich": {"r²SCAN": 1.28, "PBEsol": 1.33, "RPBE": 1.13, "optB86b-vdW": 1.14}}, "agreement": "r²SCAN, PBEsol, RPBE and optB86b-vdW put its value against pure Al from 1.13 to 1.33 eV, a spread of 16% of r²SCAN's value.", "in r²SCAN": {"guest's nearest atoms' distances, Å": {"Au": [2.73, 2.73, 2.73, 2.73], "Al": [3.05, 3.05, 3.05, 3.05, 3.05, 3.05]}, "guest's Bader charge, e": 0.76, "guest's Bader volume, Å³": 7.8, "guest's moment, μB": 0.0, "relaxation volume, Å³": 8.4, "those distances in the perfect crystal, Å": {"Au": [2.6, 2.6, 2.6, 2.6], "Al": [3.01, 3.01, 3.01, 3.01, 3.01, 3.01]}, "guest's distance from the site, Å": 0.0, "largest move of a host atom, Å": 0.12, "strain energy of the fixed cell, eV": 0.01, "atoms around the guest (x y z from it, Å)": "Au -1.57 1.57 -1.57; Au -1.57 -1.57 1.57; Au 1.57 1.57 1.57; Au 1.57 -1.57 -1.57; Al 0.00 3.05 0.00; Al -3.05 0.00 0.00; Al 0.00 0.00 3.05; Al 0.00 0.00 -3.05; Al 0.00 -3.05 0.00; Al 3.05 0.00 0.00"}}}, "compared": {"Au-rich": {"lowest of these sites": {"r²SCAN": "Al site", "PBEsol": "Al site", "RPBE": "Al site", "optB86b-vdW": "Al site"}, "each route's highest saddle over the guest on its lowest site, eV": {"by Al vacancies": {"r²SCAN": 1.99, "PBEsol": 1.95, "RPBE": 1.48, "optB86b-vdW": 1.78}}}, "Al-rich": {"lowest of these sites": {"r²SCAN": "Al site", "PBEsol": "Al site", "RPBE": "Al site", "optB86b-vdW": "Al site"}, "each route's highest saddle over the guest on its lowest site, eV": {"by Al vacancies": {"r²SCAN": 2.72, "PBEsol": 2.63, "RPBE": 2.11, "optB86b-vdW": 2.44}}}}, "run_times": ["r²SCAN relaxation of the perfect supercell, in our DFT code (96 atoms): 43 s on 16 vCPUs (AMD EPYC).", "r²SCAN single points at the full cutoff, on the fine mesh with a search for lower electronic states, and on the coarse mesh, in our DFT code, 3 runs (96 atoms): 24 to 25 s each on one H100.", "single points in PBEsol, RPBE, optB86b-vdW, in our DFT code, 3 runs (96 atoms): 9 to 14 s each on one H100.", "relaxations of a reference crystal or molecule in each functional, in our DFT code, 8 runs (1 to 3 atoms): 5 to 15 s each on 8 vCPUs (AMD EPYC, Intel Xeon).", "a search for single sites' forms with the learned potential PET-MAD-S 1.6, which only proposes structures, 2 runs (96 atoms): 81 to 106 s each on 4 vCPUs (AMD EPYC, Intel Xeon).", "r²SCAN relaxations of one site, in our DFT code, 2 runs (96 atoms): 44 to 55 s each on 8 vCPUs (AMD EPYC 9755)."]}